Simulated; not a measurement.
{"formula": "Y3Co2", "space_group": "Cmmm", "property": "magnetocrystalline anisotropy and orbital moments", "method": {"name": "r²SCAN with spin–orbit coupling, in the projected form, by second variation, summed by tetrahedra", "program": "dft", "known_error": "On 20 ferromagnetic metals in our tests, given their measured structures and orders, it had the measured easy direction for 16 and the anisotropy constant within a factor of two for 10, but another order can reverse its sign. r²SCAN has no unique form for spins that can tilt. On 60 random magnets with small cells, in the DFT code but with smearing, older PAW data and coarser k-meshes, the spin–orbit part in its multicollinear form, which we trust less, differed from the projected form's by a median of 21%, and had the other sign for 6. In the projected form, second variation came within 10% of self-consistent runs for 56 of the 58 of those that had both."}, "notes": ["The anisotropy is for 0 K, and includes the dipolar energy. We haven't tested the orbital moments against measurements.", "An element's sites are numbered as they come in the structure.", "The remaining notes are on the crystal's structure and ground state.", "r²SCAN puts the magnetic metals Cr, Fe and Co too low in energy beside many of their compounds, so one that has been made can seem unstable, most of all where that element is among its competing phases.", "r²SCAN can give a metal moments that are too large, or that the real one lacks, and can choose the wrong order."], "caution": "Some of these results are doubtful; see the notes after them.", "structure": {"cell": {"a": 3.888, "b": 14.644, "c": 4.122}, "sites": [["Y", "2a", 0, 0, 0], ["Y", "4j", 0, 0.3516, 0.5], ["Co", "4i", 0, 0.2117, 0]], "relaxed_in": "r²SCAN", "starting_structure": "a calculated one from the Alexandria database"}, "values": {"anisotropy_constant_MJ_per_m3": 0.021, "anisotropy_energy_meV_per_magnetic_atom": 0.0076, "easy_axis": "c", "hard_axis": "b", "direction_is_clear_of_the_k_point_error": false, "orbital_moments_μB": {"spins along c": {"Y1": -0.012, "Co": 0.062}, "spins along a": {"Y1": -0.016, "Co": 0.062}}}, "ground_state": {"method": "r²SCAN", "program": "dft", "energy_above_hull_meV_per_atom": 42, "magnetic_order": "antiferromagnetic"}, "notes_on_the_results": {"notes": ["In the calculated order, spins are parallel out to 3.89 Å, and opposed in all of the Co–Co pairs at 4.12 Å and in all at 4.69 Å. The real crystal's pattern can be another.", "Spin–orbit coupling is added to the collinear state by second variation. In r²SCAN the spin moments within atomic spheres are Y1 ±0.39, Co ±1.45 μB. The magnetic atoms are taken to be those of Co.", "The easiest direction comes out as c. Spins along a cost 0.0076 meV per magnetic atom more, and along b, the hardest, 0.0632. The barrier between the first two is K = 0.0208 MJ/m³, to within about 0.0120 from the k-points and how they are summed. K is too near its error, so which direction is easier isn't settled.", "In meV per magnetic atom, the energy along a less that along c is made of +0.043 from spin–orbit coupling in second variation with smearing, −0.009 from removing the smearing and −0.026 from the dipolar fields between the atoms (without a sample's shape). Half the change in each element's spin–orbit energy is Y −0.063, Co +0.107. That splits what two elements cause together equally between them, and would add up to the first part if second order were exact.", "Orbital moments are means over a site's atoms, projected on orthogonalised (Löwdin) atomic orbitals, in second variation, and positive where parallel to the atom's spin.", "The elements' parts nearly cancel, so second variation may be far off a self-consistent result.", "The dipolar part is summed over the spin density of the run without spin–orbit coupling. It leaves out each atom's field on itself, taking an atom to be all the points that lie nearest to it. With touching spheres as the atoms, it would be −0.0317 meV per magnetic atom, in place of −0.0262.", "In its projected form, r²SCAN sees the spin density only along the direction that is being tested, so a tilt of the spins away from that direction has no exchange field.", "The finest k-mesh has 1,800 points. The directions' energies are summed on it by tetrahedra, which have no smearing but converge more slowly with the k-mesh. The density, the spin and orbital moments and the elements' shares have a Gaussian smearing of 0.1 eV. The PAW data and the cutoff, of 561 eV, are the defaults of the DFT code."]}, "run_times": {"this_property": ["r²SCAN single point (10 atoms, 225 k-points, spin-polarised): 76 s on 4 vCPUs (Intel Xeon).", "NumPy and SciPy, dipolar sum over the spin density: 12 s on 4 vCPUs (Intel Xeon).", "r²SCAN single point with force-theorem magnetic anisotropy, continued from the converged state (10 atoms, 225 k-points, 1,800-point k-mesh for the non-self-consistent bands, spin-polarised): 9.3 min on 4 vCPUs (Intel Xeon).", "Together these used 43 vCPU-minutes."]}}